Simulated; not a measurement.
{"formula": "K3NpO4(OH)2·2H2O", "space_group": "P2_1/c", "property": "orbital make-up of the electronic states", "method": {"name": "r²SCAN, with Löwdin's projections of the states", "program": "our DFT code", "known_error": "In our tests on 61 crystals, our DFT code and VASP agreed within 0.05 eV on a centre and 1 point on a share nine times in ten, but another choice of orbitals often changes a share by 10 to 60% of itself, and typically moves a centre by 0.1 eV, or by 0.3 for an early metal's d and 0.7 for a metal's p."}, "notes": ["Our DFT code projects the states on free atoms' orbitals, made orthogonal by Löwdin's method, and our own script averages over energy, so counts and shares are approximate.", "A shell's centre is the mean energy of the middle 80% of its filled states, over all its element's atoms, and its marks are the means around their 10% and 90% points. Its count includes its share of the bonds, so a formally empty shell has one too.", "What a shell has below the lowest energy that is counted, as in the 2s bands of N, O and F, is left out, so its count can be short.", "Energies are from the valence-band top, and states are counted down to −12 eV, or −17 for K 3p. A shell may have gaps between its marks, so its centre is a mean and needn't be a level. Weight in a distant band can pull a mark far out, and the centre too.", "In reality the 5f states of Np are much changed by spin–orbit coupling and by correlation, which are left out, so their figures are only a rough guide.", "The shares of the highest filled and the lowest empty state are means over any states that are degenerate with them. Those within 0.3 eV can differ, since a flatter band nearby can outweigh that state.", "The rest of the states lies in shells that aren't named, such as most elements' outer s, or in no orbital, as between the atoms. Most metals' empty p shells aren't projected on, so their neighbours' counts and shares take in part of that weight.", "The d shell of Np is wide enough to take in part of the neighbours' states, so its weight in the filled states can be too high.", "The remaining notes are on the crystal's structure and ground state.", "Where empty 5f levels set the gap, that in r²SCAN can be far narrower than a hybrid functional's, and we haven't tested it against measurement.", "With spin–orbit coupling a gap in r²SCAN is usually too narrow, so it needn't be nearer the real one than the gap without."], "values": {"filled_shells": {"K 3p": {"electrons_per_atom": 6.0, "centre_eV": -11.63, "lower_mark_eV": -11.8, "upper_mark_eV": -11.4}, "Np 6d": {"electrons_per_atom": 1.8, "centre_eV": -2.92, "lower_mark_eV": -4.6, "upper_mark_eV": -2.2}, "Np 5f": {"electrons_per_atom": 3.6, "centre_eV": -1.63, "lower_mark_eV": -2.7, "upper_mark_eV": -0.2}, "O 2p": {"electrons_per_atom": 4.8, "centre_eV": -2.37, "lower_mark_eV": -5.8, "upper_mark_eV": -0.5}, "H 1s": {"electrons_per_atom": 0.3, "centre_eV": -6.46, "lower_mark_eV": -7.7, "upper_mark_eV": -3.9}}, "shares_within_0.3_eV_of_the_valence_band_top_percent": {"O 2p": 63, "Np 5f": 28, "the rest": 9}, "shares_within_0.3_eV_of_the_conduction_band_bottom_percent": {"Np 5f": 100}, "shares_of_the_highest_filled_state_percent": {"O 2p": 69, "Np 5f": 23, "the rest": 8}, "shares_of_the_lowest_empty_state_percent": {"Np 5f": 100}}, "structure": {"cell": {"a": 7.8, "b": 8.35, "c": 7.712, "beta": 119.4}, "sites": [["K", "2a", 0, 0, 0], ["K", "4e", 0.4133, 0.1943, 0.4595], ["Np", "2c", 0, 0, 0.5], ["O", "4e", 0.1347, 0.1954, 0.5793], ["O", "4e", 0.1714, 0.5657, 0.903], ["O", "4e", 0.224, 0.6048, 0.3206], ["O", "4e", 0.4467, 0.5025, 0.6879], ["H", "4e", 0.1916, 0.7155, 0.3328], ["H", "4e", 0.3634, 0.5406, 0.5479], ["H", "4e", 0.4306, 0.5378, 0.3032]], "relaxed_in": "r²SCAN", "starting_structure": "a calculated one from the Materials Project"}, "ground_state": {"method": "r²SCAN", "program": "our DFT code", "energy_above_hull_meV_per_atom": 0, "magnetic_order": "none"}, "notes_on_the_results": {"notes": ["The highest energy at which K 3p holds most of the states is −11.22 eV, and the next band begins 3.50 eV above that."]}, "run_times": {"this_property": ["Our DFT code, r²SCAN single point with density of states (36 atoms, 48 k-points, 504-point k-mesh for the density of states): 68 s on 16 vCPUs (AMD EPYC)."]}}